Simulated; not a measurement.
{"formula": "EuSe2", "space_group": "I4/mcm", "property": "relaxed structure and ground state", "method": {"name": "LAK", "program": "VASP 6.6.1", "in_general": "The crystal is relaxed with density functional theory in VASP, a plane-wave PAW code, using LAK, a meta-GGA functional, with spin. DFT starts from a learned potential's guess (PET-MAD or PET-OMat) where that lies near the starting structure, and from the starting structure too where the guess goes far. A few collinear magnetic orders are tried wherever a moment survives, and the relaxation keeps the starting symmetry unless such an order lowers it. All this is at 0 K, for perfectly ordered crystals, without zero-point energy, spin–orbit coupling, a Hubbard U or long-range dispersion forces. VASP gives the energies, forces and stresses, and our own optimiser moves the atoms and the cell, with the stress corrected for the finite cutoff.", "caveats": ["The ground state's runs didn't search the filling of the open d or f shell, so a state of lower energy, perhaps with a gap, may have been missed."]}, "caution": "Some of these results are doubtful; see the notes after them.", "values": {"volume_Å3_per_atom": 27.55, "density_g_per_cm3": 6.23, "formation_energy_eV_per_atom": -1.456, "band_gap_eV": 0.0, "magnetic_order": "ferromagnetic", "net_spin_moment_μB_per_formula_unit": 7.0, "largest_atomic_spin_moment_μB": 6.87}, "structure": {"cell": {"a": 6.496, "c": 7.836}, "sites": [["Eu", "4a", 0, 0, 0.25], ["Se", "8h", 0.1326, 0.6326, 0]], "relaxed_in": "LAK", "starting_structure": "a calculated one from the Alexandria database", "before_relaxation": {"space_group": "I4/mcm", "cell": {"a": 6.371, "c": 7.768}, "sites": [["Eu", "4a", 0, 0, 0.25], ["Se", "8h", 0.1379, 0.6379, 0]]}}, "notes_on_the_results": {"notes": ["Relaxed EuSe₂: space group I4/mcm, 6 atoms in the primitive cell, 27.55 Å³ per atom, 6.23 g/cm³", "Neighbours: Eu has 8 Se at 3.21 Å [EuSe₈ square antiprism]. Se has 1 Se at 2.44 Å and 4 Eu at 3.21 Å. The shortest Eu–Eu distance is 3.92 Å.", "Formation energy: −1.456 eV per atom, from hcp Eu (space group P6_3/mmc, ferromagnetic in LAK; LAK puts this form 55 meV per atom lower than bcc Eu) and trigonal Se (space group P3_121).", "Magnetism: undecided, since the lowest states are too close to rank with confidence. One has opposed spins and no net moment, and the results here are for another, which is ferromagnetic, with a net moment of 7.00 μB per formula unit (μ₀M = 0.987 T). The pairs that Se bridges at over 140° are Eu–Se–Eu at 6.04 Å (141°). The moments within atomic spheres, whose radii are about 0.4 of each atom's shortest bond and so grow with it, are Eu 6.87 μB.", "This is the lowest state found from seven collinear starts. On the structure relaxed from parallel spins, rougher runs with fewer k-points give the states these energies in meV per Eu, by the share of Eu–Eu pairs that are opposed: parallel, 0; none at 3.92 Å, all at 4.59 Å and all at 6.04 Å, +1.0; none at 3.92 Å, half at 4.59 Å and half at 6.04 Å, +1.2; half at 3.92 Å, half at 4.59 Å and half at 6.04 Å, +4.0. With the full k-points, and relaxed only where that promised a gain, the best other state lies 0.9 meV per Eu higher. The gap depends on the order: in LAK and on the same k-points, the other state, with opposed spins and no net moment, has a gap of 0.32 eV. The list leaves out further states, from +4.8 up.", "Band gap (LAK): none, as the valence and conduction bands overlap, by at least 0.03 eV. The density of states at the Fermi level, averaged over about 0.1 eV, is 0.05 per eV per atom. Its spin polarisation is 100%, in favour of the majority spin. It is a half-metal: the minority spin has a gap of 1.44 eV, with the Fermi level 1.25 eV above the gap's lower edge. But LAK puts europium's filled 4f states too high, which often closes a gap, and makes what is said of the two spins unreliable. The electrons here nearly fill whole bands, so the real crystal may well be a semiconductor."], "on_the_method": {"caveats": ["The density of states at the Fermi level, averaged over about 0.1 eV, is 0.05 per eV per atom. Its spin polarisation is 100%, in favour of the majority spin. It is a half-metal: the minority spin has a gap of 1.44 eV, with the Fermi level 1.25 eV above the gap's lower edge. But LAK puts europium's filled 4f states too high, which often closes a gap, and makes what is said of the two spins unreliable."]}}, "run_times": {"this_calculation": ["The learned potential PET-OMat, first guess at the structure, which DFT may not use (6 atoms): 10 s on 4 vCPUs (AMD EPYC).", "VASP, LAK single point, 11 runs (spin-polarised): from 8.0 min (6 atoms, 3×3×3 k-mesh, light settings) to 80 min (6 atoms, 360 k-points) on 4 vCPUs (AMD EPYC), summing to 3.9 h.", "VASP, LAK single point, 3 runs (12 atoms, spin-polarised): from 15 min to 59 min (both of those: 180 k-points) on 16 vCPUs (AMD EPYC), summing to 92 min.", "The learned potential PET-OMat, finite-difference Hessian to precondition DFT's relaxation (6 atoms): 13 s on 4 vCPUs (AMD EPYC).", "VASP, LAK relaxation (6 atoms, 75 k-points, spin-polarised, 4 steps): 13 min on 16 vCPUs (AMD EPYC).", "VASP, LAK single point with band energies (6 atoms, 360 k-points, bands at 380 k-points, spin-polarised): 37 min on 16 vCPUs (Intel Xeon).", "Together these used 54 vCPU-hours."]}}